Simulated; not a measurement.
{"formula": "Sc6Co5Pt", "space_group": "Cmmm", "property": "plasma frequency and Fermi velocity", "method": {"name": "r²SCAN", "program": "The DFT code and BoltzTraP2 26.3.1", "known_error": "In our tests on 28 metals, its plasma frequencies missed the measured ones by 13% in the median and were mostly too high, most of all in the magnets Fe and FeSn, at 1.7 and 2.6 times the measured."}, "notes": ["BoltzTraP2 interpolated the bands from 1222 irreducible k-points. The sums over the Fermi surface are at 300 K, without spin–orbit coupling. The plasma frequency is Drude's, unscreened. All electrons are taken to have one mean free path λ, which isn't calculated. Correlations that make electrons heavier are left out.", "These are the figures of the magnetic order that is given, and can change much with that order.", "The remaining notes are on the crystal's structure and ground state.", "r²SCAN can give a metal moments that are too large, or that the real one lacks, and can choose the wrong order."], "structure": {"cell": {"a": 4.487, "b": 13.446, "c": 6.342}, "sites": [["Sc", "4k", 0, 0, 0.2425], ["Sc", "8n", 0, 0.3301, 0.2468], ["Co", "2b", 0.5, 0, 0], ["Co", "4i", 0, 0.1655, 0], ["Co", "4j", 0, 0.1667, 0.5], ["Pt", "2c", 0.5, 0, 0.5]], "relaxed_in": "r²SCAN", "starting_structure": "a calculated one from the Alexandria database"}, "values": {"plasma_frequency_eV": 4.28, "rms_fermi_velocity_1e5_m_per_s": 5.66, "resistivity_times_mean_free_path_1e-16_ohm_m2": 15.8, "lowest_plasma_frequency_eV": 4.16, "highest_plasma_frequency_eV": 4.42, "resistivity_times_mean_free_path_along_best_axis_1e-16_ohm_m2": 14.9, "resistivity_times_mean_free_path_along_worst_axis_1e-16_ohm_m2": 16.9, "spin_polarisation_of_current_percent": 61}, "ground_state": {"method": "r²SCAN", "program": "dft", "energy_above_hull_meV_per_atom": 0, "magnetic_order": "ferromagnetic"}, "notes_on_the_results": {"notes": ["The plasma frequency is 4.42 eV along c, 4.27 along a and 4.16 along b, with a root mean square of 4.28.", "The resistivity times λ is 14.9 × 10⁻¹⁶ Ω m² along c, 15.6 along a and 16.9 along b, with a harmonic mean of 15.8.", "The mean plasma frequency is 3.84 eV for the majority spin and 1.89 eV for the minority spin, which add in squares. In these sums the two spins have 0.24 and 0.11 states per eV and atom, with root-mean-square velocities of 6.15 and 4.44 × 10⁵ m/s. With one relaxation time, the current's spin polarisation is 61%, in favour of the majority spin."]}, "run_times": {"this_property": ["r²SCAN single point with band energies, 9 runs (12 atoms, 480 k-points, spin-polarised): from 30 s (bands at 83 k-points) to 50 s (bands at 478 k-points) on 16 vCPUs (AMD EPYC), summing to 6.0 min.", "BoltzTraP2, band interpolation and Boltzmann transport, 4 runs (12 atoms): from 7 s (12 bands, 83 irreducible k-points) to 13 s (13 bands, 1,222 irreducible k-points) on 4 vCPUs (AMD EPYC), summing to 35 s.", "Together these used 98 vCPU-minutes."]}}